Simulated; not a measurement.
{"formula": "TbHS", "space_group": "P-6m2", "property": "electric field gradients and quadrupole couplings", "method": {"name": "r²SCAN", "program": "our DFT code", "known_error": "In our tests on 74 crystals, 83 quadrupole couplings of various elements lay typically 10% from the measured ones, and within 25% four times in five, though small ones can be far off."}, "notes": ["The gradients are for atoms at rest. Vzz is the tensor's principal value of largest size. A coupling is the size of eQVzz/h, for the isotope's tabulated quadrupole moment Q (Stone, IAEA, INDC(NDS)-0833, 2021).", "Our tests had no ²H.", "Any hyperfine field from the 4f moments of Tb is left out.", "The remaining notes are on the crystal's structure and ground state.", "Tb is calculated as trivalent, with its 4f electrons held in the core, so their moment and levels are left out. Its PAW file is pslibrary's, regenerated with an added f projector that was set by agreement with VASP.", "The gap in r²SCAN is usually too narrow, but the 4f levels that are left out, above all Pr's and Tb's, can really lie inside a wide gap, and make the real one narrower still."], "structure": {"cell": {"a": 3.757, "c": 3.756}, "sites": [["Tb", "1a", 0, 0, 0], ["H", "1c", "1/3", "2/3", 0], ["S", "1f", "2/3", "1/3", 0.5]], "relaxed_in": "r²SCAN", "starting_structure": "a calculated one from the Open Quantum Materials Database"}, "values": {"sites": {"Tb": {"Vzz_1e21_V_per_m2": null}, "H": {"Vzz_1e21_V_per_m2": -0.55, "asymmetry": 0.0, "isotope": "2H", "quadrupole_coupling_size_MHz": 0.038, "highest_NQR_line_MHz": 0.029}, "S": {"Vzz_1e21_V_per_m2": 1.56, "asymmetry": 0.0, "Vzz_axis": "along c", "isotope": "33S", "quadrupole_coupling_size_MHz": 2.62, "highest_NQR_line_MHz": 1.31}}}, "ground_state": {"method": "r²SCAN", "program": "our DFT code", "energy_above_hull_meV_per_atom": 0, "magnetic_order_without_4f_moments": "none"}, "notes_on_the_results": {"notes": ["In 10²¹ V/m², Vzz comes out as +8.05 (asymmetry 0.00) at Tb. That isn't given as a value, since the 4f electrons are frozen as a round shell, which leaves out their own gradient.", "By Löwdin's projections, S's p orbital along the axis of Vzz holds 1.54 electrons, and the two across it 1.59 each on average. These counts move charge from anions to cations, so they compare only between sites with like neighbours, and to about 0.03 electron. In our tests an imbalance of under 0.2 electron followed the gradient poorly."]}, "run_times": {"this_property": ["Our DFT code, r²SCAN single point with electric field gradients (3 atoms, 10×10×10 k-mesh): 4 s on 4 vCPUs (Intel Xeon).", "Our DFT code, r²SCAN single point (3 atoms, 10×10×10 k-mesh): 4 s on 4 vCPUs (Intel Xeon).", "Together these used 32 vCPU-seconds."]}}